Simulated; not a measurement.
{"formula": "CuGaO2", "space_group": "P6_3/mmc", "property": "orbital make-up of the electronic states", "method": {"name": "r²SCAN, with Löwdin's projections of the states", "program": "our DFT code", "known_error": "In our tests on 61 crystals, our DFT code and VASP agreed within 0.05 eV on a centre and 1 point on a share nine times in ten, but another choice of orbitals often changes a share by 10 to 60% of itself, and typically moves a centre by 0.1 eV, or by 0.3 for an early metal's d and 0.7 for a metal's p."}, "notes": ["Our DFT code projects the states on free atoms' orbitals, made orthogonal by Löwdin's method, and our own script averages over energy, so counts and shares are approximate.", "A shell's centre is the mean energy of the middle 80% of its filled states, over all its element's atoms, and its marks are the means around their 10% and 90% points. Its count includes its share of the bonds, so a formally empty shell has one too.", "What a shell has below the lowest energy that is counted, as in the 2s bands of N, O and F, is left out, so its count can be short.", "Energies are from the valence-band top, and states are counted down to −12 eV, or −17 for Ga 4s. A shell may have gaps between its marks, so its centre is a mean and needn't be a level. Weight in a distant band can pull a mark far out, and the centre too.", "The shares of the highest filled and the lowest empty state are means over any states that are degenerate with them. Those within 0.3 eV can differ, since a flatter band nearby can outweigh that state.", "The remaining notes are on the crystal's structure and ground state.", "r²SCAN puts Cu's and Ag's filled d levels too high, so such a compound's gap is typically 0.8 to 1.5 eV too narrow, and can close."], "caution": "Some of these results are doubtful; see the notes after them.", "values": {"filled_shells": {"Cu 3d": {"electrons_per_atom": 9.6, "centre_eV": -1.56, "lower_mark_eV": -3.4, "upper_mark_eV": -0.7}, "Ga 4s": {"electrons_per_atom": 0.5, "centre_eV": -7.69, "lower_mark_eV": -8.3, "upper_mark_eV": -4.2}, "Ga 4p": {"electrons_per_atom": 0.7, "centre_eV": -5.65, "lower_mark_eV": -7.3, "upper_mark_eV": -2.9}, "O 2p": {"electrons_per_atom": 5.0, "centre_eV": -4.89, "lower_mark_eV": -7.7, "upper_mark_eV": -2.4}}, "shares_within_0.3_eV_of_the_valence_band_top_percent": {"Cu 3d": 74, "O 2p": 15, "the rest": 11}, "shares_within_0.3_eV_of_the_conduction_band_bottom_percent": {"Cu 3d": 29, "Ga 4s": 17, "O 2p": 4, "Ga 4p": 1, "the rest": 49}, "shares_of_the_highest_filled_state_percent": {"Cu 3d": 72, "O 2p": 18, "the rest": 9}, "shares_of_the_lowest_empty_state_percent": {"Cu 3d": 32, "Ga 4s": 18, "O 2p": 1, "the rest": 50}}, "structure": {"cell": {"a": 2.966, "c": 11.432}, "sites": [["Cu", "2c", "1/3", "2/3", 0.25], ["Ga", "2a", 0, 0, 0], ["O", "4f", "1/3", "2/3", 0.0882]], "relaxed_in": "r²SCAN", "starting_structure": "a calculated one from the Alexandria database"}, "ground_state": {"method": "r²SCAN", "program": "our DFT code", "energy_above_hull_meV_per_atom": 0, "magnetic_order": "none"}, "notes_on_the_results": {"notes": ["The rest of the states lies in shells that aren't named, such as most elements' outer s, or in no orbital, as between the atoms. At the conduction-band bottom it is so large that the named shells are a poor description. Most metals' empty p shells aren't projected on, so their neighbours' counts and shares take in part of that weight."]}, "run_times": {"this_property": ["Our DFT code, r²SCAN single point with density of states (8 atoms, 300 k-points, 2,420-point k-mesh for the density of states): 14 s on 4 vCPUs (AMD EPYC)."]}}